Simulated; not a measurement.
{"formula": "HoYGeI2", "space_group": "P3m1", "property": "band gap", "method": {"name": "HSE06, without phonons or spin–orbit coupling", "program": "our DFT code", "known_error": "We have no test on a narrow gap among heavy atoms with 4f electrons in the core, and in our tests on 56 compounds of Tl, Pb or Bi, HSE06 without spin–orbit coupling missed the measured gap by 0.5 eV on average, and was usually too wide."}, "notes": ["Real 4f levels can lie within the gap, and absorb light below it.", "The remaining notes are on the crystal's structure and ground state.", "Ho is calculated as trivalent, with its 4f electrons held in the core, so their moment and levels are left out. Its PAW file is pslibrary's, regenerated with an added f projector that was set by agreement with VASP.", "The ground state's values with spin–orbit coupling are our DFT code's without it, plus the changes that VASP finds in r²SCAN, since our DFT code can't add it with our PAW files that hold 4f electrons in the core."], "caution": "Some of these results are doubtful; see the notes after them.", "values": {"band_gap_eV": 0.49, "gap_type": "indirect", "valence_top_at": "Γ", "conduction_bottom_at": "M", "least_direct_gap_eV": 0.96, "least_direct_gap_at": "M", "band_gap_with_spin_orbit_eV": null}, "structure": {"cell": {"a": 4.198, "c": 10.562}, "sites": [["Ho", "1a", 0, 0, 0], ["Y", "1b", "1/3", "2/3", 0.2922], ["Ge", "1c", "2/3", "1/3", 0.1445], ["I", "1a", 0, 0, 0.4823], ["I", "1b", "1/3", "2/3", 0.8123]], "relaxed_in": "r²SCAN+rVV10", "starting_structure": "a calculated one from the Open Quantum Materials Database"}, "ground_state": {"method": "r²SCAN+rVV10", "program": "our DFT code", "energy_above_hull_meV_per_atom": 2, "band_gap_eV": 0.31, "band_gap_with_spin_orbit_eV": 0.19, "magnetic_order_without_4f_moments": "none"}, "notes_on_the_results": {"notes": ["The gap with spin–orbit coupling isn't calculated, since our PAW files with 4f electrons in the core are only scalar-relativistic. The change that VASP finds in the ground state's gap can't stand in for it, since that gap is closed or may be inverted.", "Spin–orbit coupling, which is left out, may narrow this gap, or close or invert one so narrow.", "The remaining notes are on the crystal's structure and ground state.", "The ground state's band edges weren't searched for again with spin–orbit coupling, so its gap with that may be too wide."]}, "run_times": {"this_property": ["Our DFT code, HSE06 single point with band energies (5 atoms, 144 k-points, bands at 2 k-points): 2.2 min on 16 vCPUs (Intel Xeon)."]}}